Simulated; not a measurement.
{"formula": "Ca3Si2As4", "space_group": "P2_1/c", "property": "Bader charges", "method": {"name": "r²SCAN, with Bader's analysis of the density", "program": "our DFT code", "known_error": "In our tests on over 100 crystals, our DFT code's and VASP's mean charges of an element differed by 0.01 e in the median, and by about 0.3 e at most, in perchlorates, where our DFT code's match a calculation with all the electrons."}, "notes": ["Sites are numbered by element in the order of the structure's list, and are given only where an element's atoms differ by 0.05 e or more.", "A Bader charge is not an oxidation state: in a salt it's usually smaller, and in an alloy it also counts how the atoms share the space.", "Our own script averages the atoms' charges, and gives any maximum of the density on a bond between two like atoms of a non-metal or metalloid to those atoms.", "The remaining notes are on the crystal's structure and ground state.", "The gap in r²SCAN is typically 20 to 30% too narrow, by our tests."], "caution": "The crystal's structure or ground state is in some doubt; see the notes after the results.", "values": {"mean_charges_e": {"Ca": 1.45, "Si": 0.93, "As": -1.55}, "charges_of_unlike_sites_e": {"Si1": 1.01, "Si2": 0.84, "As1": -1.69, "As2": -1.45, "As3": -1.39, "As4": -1.68}, "mean_basin_volumes_Å3": {"Ca": 14.4, "Si": 14.3, "As": 35.5}}, "structure": {"cell": {"a": 7.284, "b": 17.683, "c": 7.15, "beta": 111.64}, "sites": [["Ca", "4e", 0.2192, 0.1838, 0.0129], ["Ca", "4e", 0.2548, 0.0602, 0.5114], ["Ca", "4e", 0.2612, 0.5594, 0.5027], ["Si", "4e", 0.2121, 0.6295, 0.0297], ["Si", "4e", 0.3153, 0.7402, 0.9202], ["As", "4e", 0.0081, 0.5616, 0.7521], ["As", "4e", 0.0385, 0.687, 0.2228], ["As", "4e", 0.4966, 0.1972, 0.7716], ["As", "4e", 0.4977, 0.5678, 0.2417]], "relaxed_in": "r²SCAN", "starting_structure": "a measured one from the Crystallography Open Database"}, "ground_state": {"method": "r²SCAN", "program": "our DFT code", "energy_above_hull_meV_per_atom": 0, "magnetic_order": "none"}, "notes_on_the_results": {"notes": ["The remaining notes are on the crystal's structure and ground state.", "Learned potentials relaxed some other structures of this formula and put them higher, and DFT didn't calculate them, so one may still be lower."]}, "run_times": {"this_property": ["Our DFT code, r²SCAN single point with Bader charges (36 atoms, 60 k-points): 38 s on 16 vCPUs (AMD EPYC)."]}}